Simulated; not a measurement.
{"formula": "Nb2NiB3", "space_group": "Fmmm", "property": "orbital make-up of the electronic states", "method": {"name": "r²SCAN, with Löwdin's projections of the states", "program": "our DFT code", "known_error": "In our tests on 61 crystals, our DFT code and VASP agreed within 0.05 eV on a centre and 1 point on a share nine times in ten, but another choice of orbitals often changes a share by 10 to 60% of itself, and typically moves a centre by 0.1 eV, or by 0.3 for an early metal's d and 0.7 for a metal's p."}, "notes": ["Our DFT code projects the states on free atoms' orbitals, made orthogonal by Löwdin's method, and our own script averages over energy, so counts and shares are approximate.", "A shell's centre is the mean energy of the middle 80% of its filled states, over all its element's atoms, and its marks are the means around their 10% and 90% points. Its count includes its share of the bonds, so a formally empty shell has one too.", "Energies are from the Fermi level, and states are counted down to −12 eV, or −17 for Nb 4d and B 2p. A shell may have gaps between its marks, so its centre is a mean and needn't be a level. Weight in a distant band can pull a mark far out, and the centre too.", "Densities of states are of both spins, and are converged to about 5%, except beside narrow peaks and in dips. Those at the Fermi level are averaged over about 0.1 eV, so beside a steep edge they take in its tail.", "The rest of the states lies in shells that aren't named, such as most elements' outer s, or in no orbital, as between the atoms. Most metals' empty p shells aren't projected on, so their neighbours' counts and shares take in part of that weight."], "values": {"filled_shells": {"Nb 4d": {"electrons_per_atom": 4.1, "centre_eV": -3.17, "lower_mark_eV": -7.5, "upper_mark_eV": -0.7}, "Ni 3d": {"electrons_per_atom": 8.7, "centre_eV": -2.9, "lower_mark_eV": -4.7, "upper_mark_eV": -1.2}, "B 2p": {"electrons_per_atom": 2.6, "centre_eV": -4.37, "lower_mark_eV": -8.5, "upper_mark_eV": -1.4}}, "states_at_the_fermi_level_per_eV_per_atom": 0.18, "mean_states_per_eV_per_atom_in_ranges_from_the_fermi_level": {"−1.5 to 0 eV": 0.5, "−0.3 to 0 eV": 0.17, "0 to 0.3 eV": 0.25, "0 to 1.5 eV": 0.23}, "shares_at_the_fermi_level_percent": {"Nb 4d": 56, "Ni 3d": 24, "B 2p": 16, "the rest": 4}, "states_at_the_fermi_level_per_eV_per_atom_of_its_element": {"Nb 4d": 0.3, "Ni 3d": 0.26, "B 2p": 0.057}}, "structure": {"cell": {"a": 6.556, "b": 6.677, "c": 11.324}, "sites": [["Nb", "8f", 0.25, 0.25, 0.25], ["Nb", "8h", 0, 0.2417, 0], ["Ni", "8i", 0, 0, 0.3325], ["B", "8i", 0, 0, 0.1577], ["B", "16n", 0.2366, 0, 0.0792]], "relaxed_in": "r²SCAN", "starting_structure": "a calculated one from the Alexandria database"}, "ground_state": {"method": "r²SCAN", "program": "our DFT code", "energy_above_hull_meV_per_atom": 59, "magnetic_order": "none"}, "notes_on_the_results": {"notes": ["Within 1.5 eV of the Fermi level the density of states, per eV and atom and averaged over about 0.1 eV, is highest (0.79) at −1.20 eV. Within 1.5 eV of the Fermi level it is lowest (0.14) at +0.60 eV."]}, "run_times": {"this_property": ["Our DFT code, r²SCAN single point with density of states (12 atoms, 8×8×8 k-mesh, 15×15×15 k-mesh for the density of states): 22 s on 16 vCPUs (AMD EPYC)."]}}